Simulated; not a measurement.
{"formula": "TlSrMnBr6", "space_group": "P-3", "property": "electric field gradients and quadrupole couplings", "method": {"name": "r²SCAN+U+rVV10 (U = 1.7 eV on Mn)", "program": "dft", "known_error": "In our tests on 74 crystals, none a known magnet or with a U, 83 quadrupole couplings lay typically 10% from the measured ones, but small ones can be far off, and in four salts with nearly degenerate d orbitals Fe's Mössbauer splittings were mostly 1.6 to 3 times too large."}, "notes": ["The gradients are for atoms at rest. Vzz is the tensor's principal value of largest size. A coupling is the size of eQVzz/h, for the isotope's tabulated quadrupole moment Q (Stone, IAEA, INDC(NDS)-0833, 2021). A site's number counts its element's sites in the structure's order.", "Spin–orbit coupling is left out, which can move the gradients at and beside Tl. In our tests it moved some heavy elements' by next to nothing, and Bi's in Bi₂Se₃ by over half.", "We haven't compared a gradient at Tl1 and Tl2 with measurement, so the known error doesn't cover it.", "The gradients are those of the magnetic state, whose order, uneven filling of the orbitals or slight distortion can give a site a gradient or an asymmetry that the structure's symmetry forbids. Where it makes a site's atoms differ, the largest is given. An NQR line leaves out the hyperfine field of that order, which would split it.", "The remaining notes are on the crystal's structure and ground state.", "In our tests on five chlorides and bromides, the gap in r²SCAN with a U was up to 1.5 eV too narrow.", "r²SCAN+U+rVV10 can choose the wrong magnetic order, or give one to a crystal that really has none."], "caution": "Some of these results are doubtful; see the notes after them.", "structure": {"cell": {"a": 7.315, "c": 12.731}, "sites": [["Tl", "1a", 0, 0, 0], ["Tl", "1b", 0, 0, 0.5], ["Sr", "2d", "1/3", "2/3", 0.2172], ["Mn", "2d", "1/3", "2/3", 0.7348], ["Br", "6g", 0.01, 0.383, 0.6384], ["Br", "6g", 0.0599, 0.7091, 0.8831]], "relaxed_in": "r²SCAN+U+rVV10 (U = 1.7 eV on Mn)", "starting_structure": "a calculated one from the Alexandria database"}, "values": {"sites": {"Tl1": {"Vzz_1e21_V_per_m2": 3.89, "asymmetry": 0.0}, "Tl2": {"Vzz_1e21_V_per_m2": 0.81, "asymmetry": 0.0}, "Sr": {"Vzz_1e21_V_per_m2": 1.96, "asymmetry": 0.0, "isotope": "87Sr", "quadrupole_coupling_size_MHz": 14.5, "highest_NQR_line_MHz": 2.41}, "Mn": {"Vzz_1e21_V_per_m2": 2.68, "asymmetry": 0.0, "isotope": "55Mn", "quadrupole_coupling_size_MHz": 21.4, "highest_NQR_line_MHz": 6.41}, "Br1": {"Vzz_1e21_V_per_m2": 15.0, "asymmetry": 0.82, "Vzz_axis": "towards a neighbouring Mn", "isotope": "79Br", "quadrupole_coupling_size_MHz": 112, "highest_NQR_line_MHz": 61.8}, "Br2": {"Vzz_1e21_V_per_m2": 31.5, "asymmetry": 0.43, "Vzz_axis": "towards a neighbouring Tl", "isotope": "79Br", "quadrupole_coupling_size_MHz": 235, "highest_NQR_line_MHz": 121}}}, "ground_state": {"method": "r²SCAN+U+rVV10", "program": "dft", "energy_above_hull_meV_per_atom": 85, "magnetic_order": "antiferromagnetic"}, "notes_on_the_results": {"notes": ["By Löwdin's projections, Br1's p orbital along the axis of Vzz holds 1.76 electrons, and the two across it 1.86 each on average; Br2's p orbital along the axis of Vzz holds 1.63 electrons, and the two across it 1.89 each on average. These counts move charge from anions to cations, so they compare only between sites with like neighbours, and to about 0.03 electron. In our tests such counts followed large changes of a gradient, but not always those of about 10%.", "Where the asymmetry is near 1, Vzz's sign and axis say little.", "The remaining notes are on the crystal's structure and ground state.", "The crystal's relaxation began in space group P-31c with 18 atoms in the primitive cell, and didn't keep that symmetry.", "Against the structure on which the magnetic orders were first compared, the lowest one's relaxation shifts atoms by up to 0.42 Å."]}, "run_times": {"this_property": ["r²SCAN+U+rVV10 single point with electric field gradients (36 atoms, 50 k-points, spin-polarised): 2.5 min on 16 vCPUs (Intel Xeon).", "r²SCAN+U+rVV10 single point (36 atoms, 50 k-points, spin-polarised): 2.7 min on 16 vCPUs (Intel Xeon).", "Together these used 82 vCPU-minutes."]}}